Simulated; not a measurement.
{"formula": "HfZrO4", "space_group": "P2_1", "property": "a dopant's or impurity's charge states, levels and formation energy", "of": {"defect": "interstitial B"}, "series": ["Guests between the atoms in HfZrO4 (P2_1)", "B between the atoms in different crystals"], "results": {"r²SCAN": {"method": {"name": "r²SCAN supercell at one k-point, searched from several starting structures in PBEsol, with more supplied afterwards, corrected for its size, and set against HSE06's band edges, with the energies of the states that are stable or nearly so from a larger supercell of 192 atoms", "program": "VASP 6.6.1 for the supercells and the alignment of the band edges, and our DFT code for the host's permittivities, gap in HSE06 and competing phases, with our own scripts for the search, the relaxations and the size correction", "known_error": "As it's run here, against 10 measured levels of interstitials (all in Si or Ge), this method was 0.08 eV off on average, or 7% of the gap (18% at worst), where guessing mid-gap is 27% off. Any that it didn't find in the gap (2) count as at its edge. That passed our mark. The tests of the method as it's run here weren't blind: the calculation, and our rules for which values count, were refined after results on those cases had been seen, though nothing was fitted to them. Formation energies were checked only for 8 interstitial 3d metals in Si, and were 0.43 eV (16%) from measured ones on average, and mostly too low.", "formation_energies": "They are VASP's, all lowered by 0.10 eV, which is our DFT code's difference from it on single points at a charge of +3, each with its own elements. That is because VASP's PAW files here are lighter. At a charge of −3 the shifted energy still lies about 0.16 eV below our DFT code's."}, "values": {"host_band_gap_in_HSE06_eV": 5.71, "stable_charges": [3, 1, -1, -3], "further_charges_may_be_stable": true, "transition_levels": [{"charges": "+3/+1", "above_valence_band_eV": 4.06, "below_conduction_band_eV": 1.65}, {"charges": "+1/-1", "above_valence_band_eV": 4.1, "below_conduction_band_eV": 1.61}, {"charges": "-1/-3", "above_valence_band_eV": 4.98, "below_conduction_band_eV": 0.73}], "formation_energy_with_fermi_level_at_valence_band_top_eV": {"+3": -7.92, "+2": -3.63, "+1": 0.2, "0": 4.47, "-1": 8.39, "-2": 13.56, "-3": 18.35}, "formation_energy_with_fermi_level_in_mid_gap_eV": 0.64, "growth_for_these_energies": {"favours_the_defect": "most", "chemical_potentials_from_elements_at_0_K_eV": {"B": -0.18}, "in_equilibrium_with": ["the phases into which the crystal would decompose, in its place", "solid B₆O from the Materials Project", "solid ZrB₂ from the Materials Project", "solid ZrO₂ from the Materials Project"]}, "capture_of_a_carrier": {"charge_before": 1, "captures": "hole", "zero_phonon_line_eV": 3.82, "relaxation_energy_eV": 1.47, "mean_phonon_energy_meV": null, "huang_rhys_factor": null, "classical_barrier_to_nonradiative_capture_eV": null, "emission_peak_if_radiative_eV": 2.36, "emission_width_at_300_K_eV": 0.86}}, "bader_charges": {"method": "Bader's partition of r²SCAN's density in our DFT code, on VASP's structures and spins, in units of e. They are usually much smaller than formal charges.", "by_the_cell's_charge": {"+3": {"guest": 2.4, "nearest_neighbours": [{"element": "O", "count": 4, "mean_charge": -1.5, "in_the_perfect_crystal": -1.36}]}, "+1": {"guest": 1.4, "nearest_neighbours": [{"element": "O", "count": 3, "mean_charge": -1.5, "in_the_perfect_crystal": -1.35}]}, "−1": {"guest": 0.36, "nearest_neighbours": [{"element": "O", "count": 2, "mean_charge": -1.5, "in_the_perfect_crystal": -1.35}]}, "−3": {"guest": -0.62, "nearest_neighbours": [{"element": "O", "count": 1, "mean_charge": -1.49, "in_the_perfect_crystal": -1.34}]}}}, "second_code": {"method": "Our DFT code repeated the stable states in r²SCAN as single points on VASP's structures and spins, with its own PAW files and its own energies of the elements. It then searched each for a lower electronic state, with the spin free and the atoms held. The structures, the band edges, any change in a larger supercell and any hydrogen-like estimate are taken from the first calculation, so those aren't checked.", "levels_above_valence_band": {"(+3/+1)": {"VASP_eV": 4.06, "dft_eV": 4.09, "difference_as_percent_of_the_gap": 0.6}, "(+1/−1)": {"VASP_eV": 4.1, "dft_eV": 4.12, "difference_as_percent_of_the_gap": 0.4}, "(−1/−3)": {"VASP_eV": 4.98, "dft_eV": 5.01, "difference_as_percent_of_the_gap": 0.5}}, "formation_energy_from_the_elements_in_mid_gap": {"VASP_eV": 0.57, "dft_eV": 0.46, "difference_as_percent": -18.5}, "search_by_charge": {"+3": "It found no state more than 0.05 eV lower.", "+1": "It found no state more than 0.05 eV lower.", "−1": "It found no state more than 0.05 eV lower.", "−3": "It found no state more than 0.05 eV lower."}}, "g0w0": {"method": "Our DFT code ran G₀W₀ from r²SCAN, without spin–orbit coupling, on the host's own cell, with a k-mesh of 3×3×3, and on the defect's closed shells, with the supercell's 96 sites and one k-point. A closed shell's quasiparticle gives the level with the atoms held, and our own code corrects that for the cell's size, taking its charge as a point. VASP's energy of the relaxation that follows is added where an electron leaves, and subtracted where one arrives. A level that takes several electrons at once is the mean of its steps. These levels weren't converged in the cell's size or checked against measurements, and a d or f level can depend strongly on the functional from which G₀W₀ starts.", "host's_gap_eV": 6.01, "levels": {"(+1/−1)": {"r²SCAN's_level_as_percent_of_HSE06's_gap": 72, "G₀W₀'s_level_above_its_valence_band_eV": 4.31, "as_percent_of_its_gap": 72, "steps": [{"from_charge": 1, "to_charge": 0, "G₀W₀'s_level_with_the_atoms_held_eV": 5.74, "r²SCAN's_relaxation_energy_eV": 1.14, "change_in_a_larger_supercell_eV": 0.04}, {"from_charge": -1, "to_charge": 0, "G₀W₀'s_level_with_the_atoms_held_eV": 3.11, "r²SCAN's_relaxation_energy_eV": 0.9, "change_in_a_larger_supercell_eV": -0.03}]}, "(−1/−3)": {"r²SCAN's_level_as_percent_of_HSE06's_gap": 87, "G₀W₀'s_level_above_its_valence_band_eV": 5.21, "as_percent_of_its_gap": 87, "steps": [{"from_charge": -1, "to_charge": -2, "G₀W₀'s_level_with_the_atoms_held_eV": 6.12, "r²SCAN's_relaxation_energy_eV": 0.53, "change_in_a_larger_supercell_eV": -0.02}, {"from_charge": -3, "to_charge": -2, "G₀W₀'s_level_with_the_atoms_held_eV": 3.8, "r²SCAN's_relaxation_energy_eV": 1.08, "change_in_a_larger_supercell_eV": -0.02}]}}}}, "HSE06": {"method": {"name": "HSE06 supercell at one k-point, with the atoms relaxed from where r²SCAN left them after a search in PBEsol, and from the structures that were supplied afterwards, and corrected for its size, with r²SCAN's changes of energy in a larger supercell of 192 atoms", "program": "Our DFT code, after the semilocal runs in VASP 6.6.1, with our own scripts for the search, the relaxations and the size correction", "known_error": "As it's run here, against 9 measured levels of interstitials (all in Si or Ge), this method was 0.13 eV off on average, or 12% of the gap (28% at worst), where guessing mid-gap is 26% off. Any that it didn't find in the gap (2) count as at its edge. That missed our pass mark, since it lacked over a fifth of the levels. It gave no value for 1 more. The tests of the method as it's run here weren't blind: the calculation, and our rules for which values count, were refined after results on those cases had been seen, though nothing was fitted to them."}, "values": {"host_band_gap_eV": 5.74, "stable_charges": [3, -1, -3], "further_charges_may_be_stable": true, "transition_levels": [{"charges": "+3/-1", "above_valence_band_eV": 4.2, "below_conduction_band_eV": 1.53}, {"charges": "-1/-3", "above_valence_band_eV": 5.1, "below_conduction_band_eV": 0.64}]}}, "DD-RSH-CAM": {"method": {"name": "DD-RSH-CAM supercell at one k-point, with the atoms relaxed from where r²SCAN left them after a search in PBEsol, and from the structures that were supplied afterwards, and corrected for its size, with r²SCAN's changes of energy in a larger supercell of 192 atoms", "program": "Our DFT code, after the semilocal runs in VASP 6.6.1, with our own scripts for the search, the relaxations and the size correction", "known_error": "As it's run here, against 9 measured levels of interstitials (all in Si or Ge), this method was 0.23 eV off on average, or 20% of the gap (54% at worst), and mostly too high, where guessing mid-gap is 26% off. Any that it didn't find in the gap (2) count as at its edge. That missed our pass mark, since it lacked over a fifth of the levels. It gave no value for 1 more. The tests of the method as it's run here weren't blind: the calculation, and our rules for which values count, were refined after results on those cases had been seen, though nothing was fitted to them."}, "values": {"host_band_gap_eV": 6.72, "stable_charges": [3, -1, -3], "further_charges_may_be_stable": true, "transition_levels": [{"charges": "+3/-1", "above_valence_band_eV": 4.91, "below_conduction_band_eV": 1.81}, {"charges": "-1/-3", "above_valence_band_eV": 5.78, "below_conduction_band_eV": 0.94}]}}}, "agreement": "The functionals r²SCAN, HSE06 and DD-RSH-CAM agree that this defect can turn positive (a donor level) or negative (an acceptor level), but not on its charges: in r²SCAN it is stable at a charge of +3, +1, −1 and −3; in HSE06 and DD-RSH-CAM at +3, −1 and −3. A level counts here however deep it is, and needn't dope the crystal. Further charges may be stable in each. Of the levels that can be compared, (−1/−3) differs most: r²SCAN, HSE06 and DD-RSH-CAM put it 87%, 89% and 86% of the way up their gaps, and differ by 3% of the gap. These results aren't independent: they share the structures that were supplied, the hybrids otherwise start from r²SCAN's structures and spins, or from each other's, and try no other charge, and r²SCAN takes HSE06's band edges.", "formation_energy_from_the_elements_in_mid_gap": {"about": "The guest comes from its element at 0 K, and any atom that it replaces returns to its own, so no compound limits their chemical potentials. The Fermi level is in the middle of HSE06's gap, and each method has its own lowest charge there. The elements have r²SCAN's structures and magnetic orders in each method, but for weak moments and moves worth under 0.05 eV, and any change that r²SCAN found in a larger supercell is added in each. Unless it's noted otherwise, the r²SCAN and rev-vdW-DF2 values are VASP's, shifted by our DFT code's difference from it on single points in r²SCAN. The HSE06 value comes from the same code and supercells as its levels, with no dispersion forces. The rev-vdW-DF2 value comes from single points in VASP on r²SCAN's structures and spins, at each charge within 0.5 eV of the lowest in r²SCAN. HSE06's and rev-vdW-DF2's formation energies haven't been checked against measurements.", "r²SCAN": {"program": "VASP, shifted towards our DFT code", "charge": 3, "energy_eV": 0.46}, "HSE06": {"program": "our DFT code", "charge": 3, "energy_eV": 0.16, "by_charge_with_fermi_level_at_valence_band_top_eV": {"+3": -8.45, "−1": 8.37, "−3": 18.56}}, "rev-vdW-DF2": {"program": "VASP, shifted towards our DFT code", "charge": 3, "energy_eV": 0.72}, "agreement": {"on_the_sign": "they agree", "spread_eV": 0.56, "spread_as_percent_of_the_mean_size": 125}}, "explaining_quantities": {"about": "These are for the first supercell, and the charges that came out stable, except those whose energy is only an estimate. Each functional relaxes from the last one's structure, and stops once it's predicted to gain under 8 meV more (16 in r²SCAN, after its first step), so distances may be a few hundredths of an Å off its own minimum, or still the last one's. One k-point can split bonds that should be equal, by as much as 6% for a soft centre in a narrow gap, and so a splitting of that size doesn't show a real distortion. A guest's move off its site may be false too. Orbitals are Kohn–Sham ones at the supercell's one k-point, which misses the band edges, and count from that functional's own valence-band top with no correction for the cell's charge, so they aren't transition levels. The nearest atoms needn't all be bonded.", "host_band_edges_on_r²SCAN's_structure_with_the_mean_potentials_aligned": {"r²SCAN": {"valence_band_top_eV": 0.0, "conduction_band_bottom_eV": 4.57}, "HSE06": {"valence_band_top_eV": -0.73, "conduction_band_bottom_eV": 4.98}}, "host_static_permittivity_in_r²SCAN_principal_values": [20.5, 24.6, 25.8], "r²SCAN": {"moments_and_shares": "within VASP's atomic spheres", "by_charge": {"+3": {"no_atom_moved_in_this_functional": true, "nearest_atoms_Å": {"O": [1.45, 1.48, 1.5, 1.51]}, "largest_move_of_a_host_atom_Å": 0.71, "the_cell's_moment_μB": 0, "highest_filled_orbital": {"eV": -0.12, "percent_on_the_guest": 0}, "lowest_empty_orbital": {"eV": 4.46, "percent_on_the_guest": 0}}, "+1": {"nearest_atoms_Å": {"O": [1.45, 1.52, 1.53], "Zr": [2.22]}, "largest_move_of_a_host_atom_Å": 1.03, "the_cell's_moment_μB": 0, "highest_filled_orbital": {"eV": 2.42, "percent_on_the_guest": 25}, "lowest_empty_orbital": {"eV": 4.46, "percent_on_the_guest": 1}}, "-1": {"nearest_atoms_Å": {"O": [1.47, 1.55, 2.41], "Zr": [2.39]}, "largest_move_of_a_host_atom_Å": 0.51, "the_cell's_moment_μB": 0, "highest_filled_orbital": {"eV": 2.64, "percent_on_the_guest": 22}, "lowest_empty_orbital": {"eV": 4.58, "percent_on_the_guest": 0}}, "-3": {"nearest_atoms_Å": {"O": [1.52], "Zr": [2.26, 2.42], "Hf": [2.38]}, "largest_move_of_a_host_atom_Å": 0.46, "the_cell's_moment_μB": 0, "highest_filled_orbital": {"eV": 3.02, "percent_on_the_guest": 24}, "lowest_empty_orbital": {"eV": 4.64, "percent_on_the_guest": 0}}}}, "HSE06": {"moments_and_shares": "Hirshfeld's and Voronoi's, in our DFT code", "by_charge": {"+3": {"nearest_atoms_Å": {"O": [1.45, 1.48, 1.49, 1.51]}, "largest_move_of_a_host_atom_Å": 0.72, "the_cell's_moment_μB": 0, "highest_filled_orbital": {"eV": -0.13, "percent_on_the_guest": 0}, "lowest_empty_orbital": {"eV": 5.66, "percent_on_the_guest": 1}}, "-1": {"nearest_atoms_Å": {"O": [1.48, 1.54, 2.4], "Zr": [2.38]}, "largest_move_of_a_host_atom_Å": 0.51, "the_cell's_moment_μB": 0, "highest_filled_orbital": {"eV": 3.11, "percent_on_the_guest": 31}, "lowest_empty_orbital": {"eV": 5.78, "percent_on_the_guest": 0}}, "-3": {"nearest_atoms_Å": {"O": [1.53], "Zr": [2.25, 2.4], "Hf": [2.37]}, "largest_move_of_a_host_atom_Å": 0.45, "the_cell's_moment_μB": 0, "highest_filled_orbital": {"eV": 3.32, "percent_on_the_guest": 35}, "lowest_empty_orbital": {"eV": 5.82, "percent_on_the_guest": 0}}}}, "DD-RSH-CAM": {"moments_and_shares": "Hirshfeld's and Voronoi's, in our DFT code", "by_charge": {"+3": {"nearest_atoms_Å": {"O": [1.44, 1.47, 1.48, 1.48]}, "largest_move_of_a_host_atom_Å": 0.75, "the_cell's_moment_μB": 0, "highest_filled_orbital": {"eV": -0.11, "percent_on_the_guest": 0}, "lowest_empty_orbital": {"eV": 6.64, "percent_on_the_guest": 1}}, "-1": {"nearest_atoms_Å": {"O": [1.48, 1.52, 2.41], "Zr": [2.38]}, "largest_move_of_a_host_atom_Å": 0.53, "the_cell's_moment_μB": 0, "highest_filled_orbital": {"eV": 3.5, "percent_on_the_guest": 32}, "lowest_empty_orbital": {"eV": 6.76, "percent_on_the_guest": 0}}, "-3": {"nearest_atoms_Å": {"O": [1.53], "Zr": [2.24, 2.38], "Hf": [2.36]}, "largest_move_of_a_host_atom_Å": 0.42, "the_cell's_moment_μB": 0, "highest_filled_orbital": {"eV": 3.69, "percent_on_the_guest": 36}, "lowest_empty_orbital": {"eV": 6.81, "percent_on_the_guest": 0}}}}}, "structure": {"host": {"relaxed_in": "r²SCAN", "relaxed_by": "our DFT code", "cell": {"a": 5.051, "b": 5.078, "c": 5.266, "beta": 90.03}, "sites": [["Hf", "2a", 0.2324, 0, 0.032], ["Zr", "2a", 0.234, 0.501, 0.4687], ["O", "2a", 0.0368, 0.2497, 0.7328], ["O", "2a", 0.0386, 0.7501, 0.7708], ["O", "2a", 0.428, 0.1385, 0.3663], ["O", "2a", 0.4337, 0.6431, 0.1328]], "starting_structure": "an ordered model of a disordered alloy, made by putting other elements into a structure from the Materials Project or the Crystallography Open Database and relaxing it with the learned potential PET-OMat"}, "defect_in_r²SCAN": {"supercell_vectors_Å": [[-0.005, 0.0, 10.532], [10.099, 0.0, 5.265], [-0.002, 10.155, 5.266]], "the_16_nearest_atoms_from_the_guest_by_charge_Å": {"+3": [["O", 0.58, 0.19, -1.31], ["O", -0.72, -1.25, 0.33], ["O", -1.1, 0.97, 0.29], ["O", 1.14, 0.23, 0.97], ["Hf", -0.27, -0.48, 2.35], ["Zr", -0.3, 2.41, -1.06], ["Zr", 2.58, -0.45, -0.7], ["Zr", -2.69, -0.36, -0.73], ["O", 1.61, -2.33, -0.17], ["O", -1.62, 0.96, -2.27], ["Zr", -0.18, -2.91, -1.05], ["O", -1.62, -1.62, -2.09], ["O", 1.44, 2.87, -0.1], ["Hf", -0.32, -0.36, -3.33], ["O", 0.77, -2.24, 2.58], ["O", 0.79, -2.15, -2.77]], "+1": [["O", -0.09, -1.11, 0.93], ["O", 1.35, 0.32, -0.61], ["O", -0.91, -0.25, -1.2], ["Zr", 0.53, 2.03, 0.72], ["Zr", -2.25, -0.99, 0.44], ["Hf", 0.66, -0.96, -2.39], ["O", 1.84, 0.44, 1.97], ["O", -1.18, 2.49, -0.24], ["O", 1.58, -2.15, -0.91], ["Zr", 2.93, -0.87, 0.43], ["Hf", 0.64, -0.94, 3.02], ["O", -1.32, -2.97, -0.11], ["Hf", -2.16, 1.74, -1.93], ["Zr", 0.52, -3.34, 0.74], ["O", 1.6, 2.97, -0.91], ["O", -3.41, 0.4, -0.7]], "-1": [["O", -0.83, 0.86, 0.86], ["O", 0.81, 0.95, -0.91], ["Zr", -2.37, -0.25, -0.15], ["O", 1.35, -1.43, -1.41], ["Zr", 0.23, -2.47, 0.22], ["Zr", 2.51, -0.17, 0.02], ["Hf", 0.32, -0.14, 2.5], ["O", 1.62, 1.26, 1.57], ["O", -1.61, 0.59, -2.0], ["Zr", 0.23, 2.65, 0.35], ["Hf", 0.14, -0.19, -2.67], ["O", 1.85, -1.46, 1.54], ["O", -0.79, -1.84, 2.0], ["O", -1.69, -2.28, -0.56], ["O", -1.48, 3.17, -0.64], ["O", -1.41, 0.61, 3.43]], "-3": [["O", -0.84, 0.89, 0.91], ["Zr", -2.23, -0.18, -0.34], ["Hf", 0.44, -0.13, 2.33], ["Zr", 0.39, 2.39, 0.04], ["Zr", 0.36, -2.45, 0.11], ["O", 1.47, -1.33, -1.54], ["O", 1.55, 1.38, -1.49], ["O", 1.81, 1.26, 1.39], ["Zr", 2.61, -0.02, -0.23], ["O", -1.44, 0.7, -2.2], ["O", 1.99, -1.37, 1.32], ["Hf", 0.37, 0.0, -2.74], ["O", -1.52, -2.21, -0.74], ["O", -0.58, -1.95, 1.96], ["O", -1.32, 3.17, -0.84], ["O", -1.24, 0.66, 3.33]]}}}, "notes": {"on all the methods": ["Charges from +3 to −3 were calculated, in a supercell of 96 atoms whose images lie 10.5 Å apart. There, at one mean-value k-point, away from Γ, VASP relaxed 127 defect structures with PBEsol, and then, with r²SCAN, the best at each charge that the defect held. A relaxation stops, often at its first step in the second functional, once it is predicted to gain under 4 meV more in the first or 8 meV in the second (16 after its first step), and that gain is counted. One that runs out of steps may have up to 50 meV left. The size correction (after Kumagai and Oba) uses a static permittivity of 20 to 26 by axis. Of the structures in PBEsol, 60 began from random places, at charges of +3, +2, +1, 0 and −1. Where PBEsol left other forms near the best there, the lowest few were relaxed in r²SCAN too. Last, five in PBEsol began from the best structure of a nearby charge. That stage, with its finds carried to nearby charges, lowered the first supercell's own state by 0.21 eV at +3, 0.29 eV at +2 and 0.21 eV at +1. Since the first supercell's size can decide between close structures, two more of them, at a charge of +3, were relaxed in r²SCAN in a larger one too. No clearly lower state came of that. After all that, two more structures were supplied, since other runs of ours suggested a lower state or a further stable charge. At −3 there was one that we had relaxed from the same defect's structure in a like crystal. At −2 there was one that we had relaxed from the structure that was supplied at the next charge. Each was relaxed in r²SCAN in the first supercell and, if it was sound there, in the larger one, which decides. At −2 and −3 it gave the only state that the defect holds by itself in r²SCAN. This study's search in PBEsol hadn't reached −2 and −3.", "But for what was supplied, only its likeliest places and some random ones were calculated, so a lower one may have been missed.", "A guest that takes a host atom's site, and leaves that atom between the others, can count as this defect too, but the search often misses such forms. The values aren't compared with those of the two as separate defects, which may cost less.", "Only the nearest neighbours are listed, so longer bonds may be left out.", "Every value leaves out spin–orbit coupling, which in r²SCAN narrows the host's gap by 0.03 eV (1%).", "The host was relaxed with its symmetry kept. On a coarser k-mesh that both codes took, VASP's gap with the supercell's PAW files differs from our DFT code's in HSE06 by −0.027 eV (−0.5%), and in DD-RSH-CAM by −0.045 eV (−0.7%). The conduction-band bottom is set by our DFT code's gap, so depths below it from VASP's cells would change by as much against VASP's own.", "DD-RSH-CAM's share of exact exchange comes from the electronic permittivity in r²SCAN, and wasn't made self-consistent. Fitted to the screening in the random-phase approximation on r²SCAN's bands, its inverse range is 1.51 Å⁻¹.", "The search can still miss a lower structure. In 91 settled defects of a random sample, twelve further random starting structures at each charge that they held lowered the least energy at some Fermi level by over 0.1 eV in 11, in r²SCAN's first supercell. The median of those falls was 0.4 eV (17% of the gap), and the largest 1.9 eV. Counting unstable charges too, 27 of 424 states fell by over 0.1 eV. This record's values include no such further random structures.", "At a charge of +3, +2 and +1, the stage with random starts replaced the search's earlier state, for a gain of under 0.5 eV. That earlier state may not have gone on to any larger supercell or hybrid, where it could be the lower. ", "To scale any error here, 0.1 eV is 1.8% of this crystal's gap in HSE06. The tests and other runs of ours that the methods' notes cite mostly used earlier builds of the programs."], "on r²SCAN": ["Aligned by the mean electrostatic potential, HSE06's valence-band top lies 0.73 eV below r²SCAN's, and its conduction-band bottom 0.41 eV above r²SCAN's, whose gap is 4.57 eV with the supercell's settings. Unless it is said below, a deep level stays put while those edges move, so its depth changes by that edge's shift.", "With r²SCAN, VASP also relaxed the states that are stable or nearly so in a larger supercell, of 192 atoms whose images lie 14.3 Å apart, and corrected them likewise. That changed their energies by +0.13 eV at +3, +0.05 eV at +2, −0.03 eV at +1, +0.01 eV at 0, −0.02 eV at −1, −0.04 eV at −2 and −0.06 eV at −3. The results include those changes, while the structures and the relaxation that follows a capture are the first cell's. Any other charge takes the change of the nearest one that was repeated. Counting from the valence-band top, the first cell alone gave (+3/−1) at 4.12 eV; (−1/−3) at 5.00 eV. A still larger cell might move the formation energy by up to as much again, either way.", "The level (+3/+1) takes more than one electron at once (negative U), and there the charge +2 lies 0.23 eV higher. The level (+1/−1) takes more than one electron at once (negative U), and there the charge 0 lies 0.17 eV higher. The level (−1/−3) takes more than one electron at once (negative U), and there the charge −2 lies 0.19 eV higher.", "At a charge of +3, it has 4 O at 1.45 to 1.51 Å, and one O atom has moved 0.7 Å towards it. At a charge of +1, it has 3 O at 1.45 to 1.53 Å, and one O atom has moved 1.0 Å off its site. At a charge of −1, it has 2 O at 1.47 to 1.55 Å. At a charge of −3, it has 1 O at 1.52 Å.", "These energies put the crystal 19 meV per atom above its competing phases of other formulas, which is within the functional's error, so it is taken as level with them, which narrows the chemical potentials' range or fixes them. From its element at 0 K, whatever else that would form, it costs 0.18 eV less.", "At a charge of +1 the defect can capture a hole from the valence-band top, which frees 3.82 eV. The atoms then rearrange, by 12.7 amu^½ Å in mass-weighted distance, and give 1.47 eV to phonons, so the emission peaks at 2.36 eV. Of that relaxation, 0.31 eV is the correction for the cell's size, mostly for the ions' polarisation beyond it. The motion and its forces are only those within the cell. An atom moves by 1.5 Å or more, even to the nearest copy of the final structure. Any error in HSE06's gap passes into these energies. This capture is at the level (+2/+1), 3.82 eV above the valence-band top and 1.88 eV below the conduction-band bottom. That isn't among the levels above, since the state at a charge of +2 misses being stable by 0.23 eV where it comes nearest. In that state, with one unpaired electron and 69% of the atoms' spin on one Zr and one B, it has 3 O at 1.41 to 1.44 Å. One pair of parabolas doesn't describe so long a move, so the phonons' energy, the Huang–Rhys factor and the barrier can't be trusted. The hole is taken from its band's edge, though by this method it first traps itself in this crystal, by 0.58 eV, which would lower the zero-phonon line by as much. In our tests of an earlier version of this method in GaN, emission peaks were 0.15 to 0.9 eV too low, or 4 to 26% of its gap.", "The study stops at a charge of −3, though the defect may have room for more electrons. So a level may be missing, and the formation energy too high where the Fermi level is high.", "O₂ is taken as no richer than at 1000 K and 1 bar, and all else is at 0 K. With the Fermi level less than 2.64 eV above the valence-band top its energy is below zero, so it would form until it had pushed the Fermi level back.", "HSE06 often makes so wide a gap too narrow, by a few tenths of an eV or, in the widest, by over 2 eV, so levels may lie further from one edge or both than is given, and one just inside the true gap may be missed. The edges' error also passes into the formation energies of charged states, and of those with a shallow or localised carrier.", "The chemical potentials rest on energies at 0 K in r²SCAN, by our DFT code, of the elements, the host and any competing phases, each relaxed within its symmetry and searched for lower magnetic states in small cells. Those phases were picked from lists of known and predicted crystals by earlier calculations and learned potentials' estimates, so one may have been missed. Unmeasured cells that seem to be only the host with a little of the guest weren't counted."], "on HSE06": ["Our DFT code then relaxed the perfect cell and seven of the defect's structures in HSE06, on the same lattice. The perfect cell's atoms moved by up to 0.02 Å, which gained 0.13 eV, and the defect's structures were given the same moves beforehand. The valence-band top and the gap of 5.74 eV are HSE06's by our DFT code for the crystal's own cell, whose atoms were relaxed likewise, but on a k-mesh and with its symmetry kept. That widened the gap by 0.03 eV.", "At each structure's end our DFT code searched for a lower electronic state, with the net spin free. The atoms were held in that search, so it can miss a state that is lower only once they have moved. For the states that count it found none more than 0.03 eV lower.", "Last, this hybrid relaxed the defect straight from each supplied structure. At −2 and −3 that gave the state that counts, whose gain on relaxing is from there.", "With r²SCAN, VASP also relaxed the states that are stable or nearly so in a larger supercell, of 192 atoms whose images lie 14.3 Å apart, and corrected them likewise. That changed their energies by +0.13 eV at +3, +0.05 eV at +2, −0.03 eV at +1, +0.01 eV at 0, −0.02 eV at −1, −0.04 eV at −2 and −0.06 eV at −3. HSE06 wasn't run in that cell, and its energies at those charges are given the same changes. Any other charge takes the change of the nearest one that was repeated.", "As the Fermi level rises through the gap, the defect's charge goes from +3 to −1, then −3. (+3/−1) lies 4.20 eV above the valence-band top and 1.53 eV below the conduction-band bottom. It takes more than one electron at once (negative U), and there the charge +2 lies 0.32 eV higher, +1 lies 0.01 eV higher and 0 lies 0.23 eV higher. (−1/−3) lies 5.10 eV above the valence-band top and 0.64 eV below the conduction-band bottom. It takes more than one electron at once (negative U), and there the charge −2 lies 0.30 eV higher.", "Counting from the valence-band top, the study from r²SCAN's energies, in HSE06's gap of 5.71 eV on r²SCAN's structure, has (+3/+1) at 4.06 eV; (+1/−1) at 4.10 eV; (−1/−3) at 4.98 eV.", "At a charge of +3, it has 4 O at 1.45 to 1.51 Å, and one O atom has moved 0.7 Å towards it. At a charge of −1, it has 2 O at 1.48 to 1.54 Å. At a charge of −3, it has 1 O at 1.53 Å.", "At a charge of +1 it can rearrange, but the best such structure that was found misses being stable by 0.01 eV where it comes nearest: it has 3 O at 1.44 to 1.52 Å, and one O atom has moved 1.0 Å off its site.", "The defect's own relaxation in HSE06 gained 0.02 eV at +3, 0.02 eV at +2, 0.02 eV at +1, 0.01 eV at 0, 0.02 eV at −1, 0.02 eV at −2 and 0.02 eV at −3.", "The following capture's numbers are only for information, and aren't settled, since one of its two states isn't counted as stable. At a charge of −1 the defect can capture a hole from the valence-band top, which frees 3.98 eV. The atoms then move, by 2.3 amu^½ Å in mass-weighted distance, and give 0.96 eV to phonons, so the emission peaks at 3.01 eV. Of that relaxation, 0.31 eV is the correction for the cell's size, mostly for the ions' polarisation beyond it. The motion and its forces are only those within the cell. By the forces that set off that motion, the phonons' mean energy is 72 meV, and so the Huang–Rhys factor is 13. That makes the band 0.62 eV wide at half its height in the cold, and 0.66 eV at 300 K. The two states' parabolas cross 2.4 eV up, which is the classical barrier to capture without light. Any error in HSE06's gap passes into these energies. This capture is at the level (0/−1), 3.98 eV above the valence-band top and 1.76 eV below the conduction-band bottom. That isn't among the levels above, since the state at a charge of 0 misses being stable by 0.23 eV where it comes nearest. In that state, with one unpaired electron and 44% of the atoms' spin on one B and one Zr, it has 2 O at 1.44 to 1.49 Å.", "The study stops at a charge of −3, though the defect may have room for more electrons. So a level may be missing where the Fermi level is high.", "HSE06 often makes so wide a gap too narrow, by a few tenths of an eV or, in the widest, by over 2 eV, so levels may lie further from one edge or both than is given, and one just inside the true gap may be missed."], "on DD-RSH-CAM": ["Our DFT code then relaxed the perfect cell and seven of the defect's structures in DD-RSH-CAM, on the same lattice. The perfect cell's atoms moved by up to 0.06 Å, which gained 0.25 eV, and the defect's structures were given the same moves beforehand. The valence-band top and the gap of 6.72 eV are DD-RSH-CAM's by our DFT code for the crystal's own cell, whose atoms were relaxed likewise, but on a k-mesh and with its symmetry kept. That widened the gap by 0.06 eV. DD-RSH-CAM's share of exact exchange falls from 100% at short range to 20% at long range, which is the inverse of the crystal's electronic permittivity, and is half way between at 0.3 Å. Where a band edge is made of d levels whose shell isn't full, DD-RSH-CAM's gap can be far too wide: by 1 to 3 eV in the monoxides from MnO to NiO (Liu et al., 2020, J. Phys.: Condens. Matter 32, 015502). In our tests it is 0.7 eV too wide in TiO₂, whose shell is empty, and in LiCoO₂, whose cobalt has no moment, it is 6.5 eV where HSE06 gives 4.2.", "At each structure's end our DFT code searched for a lower electronic state, with the net spin free. The atoms were held in that search, so it can miss a state that is lower only once they have moved. For the states that count it found none more than 0.03 eV lower.", "Last, this hybrid relaxed the defect straight from each supplied structure. At −2 and −3 that gave the state that counts, whose gain on relaxing is from there.", "With r²SCAN, VASP also relaxed the states that are stable or nearly so in a larger supercell, of 192 atoms whose images lie 14.3 Å apart, and corrected them likewise. That changed their energies by +0.13 eV at +3, +0.05 eV at +2, −0.03 eV at +1, +0.01 eV at 0, −0.02 eV at −1, −0.04 eV at −2 and −0.06 eV at −3. DD-RSH-CAM wasn't run in that cell, and its energies at those charges are given the same changes. Any other charge takes the change of the nearest one that was repeated.", "As the Fermi level rises through the gap, the defect's charge goes from +3 to −1, then −3. (+3/−1) lies 4.91 eV above the valence-band top and 1.81 eV below the conduction-band bottom. It takes more than one electron at once (negative U), and there the charge +2 lies 0.26 eV higher, +1 lies 0.01 eV higher and 0 lies 0.22 eV higher. (−1/−3) lies 5.78 eV above the valence-band top and 0.94 eV below the conduction-band bottom. It takes more than one electron at once (negative U), and there the charge −2 lies 0.33 eV higher.", "Counting from the valence-band top, the study from r²SCAN's energies, in HSE06's gap of 5.7 eV, has (+3/+1) at 4.06 eV; (+1/−1) at 4.10 eV; (−1/−3) at 4.98 eV. That puts (+3/+1) 1.65 eV, (+1/−1) 1.61 eV and (−1/−3) 0.73 eV below HSE06's conduction-band bottom.", "At a charge of +3, it has 4 O at 1.44 to 1.48 Å, and one O atom has moved 0.7 Å towards it. At a charge of −1, it has 2 O at 1.48 to 1.52 Å. At a charge of −3, it has 1 O at 1.53 Å.", "At a charge of +1 it can rearrange, but the best such structure that was found misses being stable by 0.01 eV where it comes nearest: it has 3 O at 1.43 to 1.51 Å, and one O atom has moved 1.1 Å off its site.", "The defect's own relaxation in DD-RSH-CAM gained 0.10 eV at +3, 0.07 eV at +2, 0.05 eV at +1, 0.09 eV at 0, 0.10 eV at −1, 0.11 eV at −2 and 0.08 eV at −3.", "The following capture's numbers are only for information, and aren't settled, since one of its two states isn't counted as stable. At a charge of −1 the defect can capture a hole from the valence-band top, which frees 4.69 eV. The atoms then move, by 2.4 amu^½ Å in mass-weighted distance, and give 1.02 eV to phonons, so the emission peaks at 3.67 eV. Of that relaxation, 0.31 eV is the correction for the cell's size, mostly for the ions' polarisation beyond it. The motion and its forces are only those within the cell. By the forces that set off that motion, the phonons' mean energy is 74 meV, and so the Huang–Rhys factor is 14. That makes the band 0.64 eV wide at half its height in the cold, and 0.68 eV at 300 K. The two states' parabolas cross 3.3 eV up, which is the classical barrier to capture without light. Any error in DD-RSH-CAM's gap passes into these energies. This capture is at the level (0/−1), 4.69 eV above the valence-band top and 2.03 eV below the conduction-band bottom. That isn't among the levels above, since the state at a charge of 0 misses being stable by 0.22 eV where it comes nearest. In that state, with one unpaired electron and 44% of the atoms' spin on one B and one Zr, it has 2 O at 1.42 to 1.47 Å.", "The study stops at a charge of −3, though the defect may have room for more electrons. So a level may be missing where the Fermi level is high."]}, "run_times": ["HSE06 single point, with a search for lower states, in our DFT code, 2 runs (96 to 97 atoms): 1,109 to 1,530 s each on 8 vCPUs (AMD EPYC, Intel Xeon).", "HSE06 relaxation, with a search for lower states, in our DFT code, 6 runs (96 to 97 atoms): 763 to 2,936 s each on 8 vCPUs (AMD EPYC, Intel Xeon).", "HSE06 band edges of the host in our DFT code (12 atoms): 17 s on 16 vCPUs (AMD EPYC).", "HSE06 relaxation of the host's own cell in our DFT code (12 atoms): 60 s on 8 vCPUs (Intel Xeon).", "HSE06 band edges of the host in our DFT code (12 atoms): 54 s on 8 vCPUs (Intel Xeon).", "DD-RSH-CAM single point, with a search for lower states, in our DFT code, 2 runs (96 to 97 atoms): 1,597 to 2,117 s each on 8 vCPUs (AMD EPYC, Intel Xeon).", "DD-RSH-CAM relaxation, with a search for lower states, in our DFT code, 6 runs (96 to 97 atoms): 1,483 to 6,765 s each on 8 vCPUs (AMD EPYC, Intel Xeon).", "DD-RSH-CAM band edges of the host in our DFT code (12 atoms): 31 s on 16 vCPUs (AMD EPYC).", "DD-RSH-CAM relaxation of the host's own cell in our DFT code (12 atoms): 119 s on 8 vCPUs (AMD EPYC).", "DD-RSH-CAM band edges of the host in our DFT code (12 atoms): 67 s on 8 vCPUs (AMD EPYC).", "HSE06 relaxation, with a search for lower states, in our DFT code, 2 runs (97 atoms): 23 to 31 s each on one H100.", "DD-RSH-CAM relaxation, with a search for lower states, in our DFT code, 2 runs (97 atoms): 46 to 50 s each on one H100.", "HSE06 single point of a reference in our DFT code (12 atoms): 20 s on 8 vCPUs (AMD EPYC).", "r²SCAN single point, with a search for lower states, in our DFT code, 5 runs (96 to 97 atoms): 79 to 168 s each on 8 vCPUs (AMD EPYC, Intel Xeon).", "r²SCAN single point of a reference in our DFT code (12 atoms): 4 s on 8 vCPUs (AMD EPYC).", "G₀W₀ of the host in our DFT code (12 atoms): 27 s on 16 vCPUs (AMD EPYC).", "G₀W₀ of a doped supercell in our DFT code, 3 runs (97 atoms): 114 to 204 s each on 16 vCPUs (AMD EPYC, AMD EPYC 9755)."]}